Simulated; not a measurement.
{"material": "RhSn on Ge(111)", "family": "metallic compounds on silicon and germanium", "design": {"semiconductor": "Ge", "face": "(111)", "contact": "RhSn"}, "name": "RhSn on Ge(111)", "semiconductor": "Ge", "semiconductor_face": "(111)", "contact": "RhSn", "contact_structure": "relaxed from COD 1538742", "contact_space_group": "P2_13", "spin": "none, so any magnetic order is left out", "terminating_element": null, "segregated_element": null, "method": "Periodic cells of alternating semiconductor and contact, each with two interfaces and its own orientation of the contact, which takes the strain. The learned potential PET-MAD chose each cell's endings and arrangement. Our DFT code then relaxed all but the semiconductor's middle in r²SCAN (PAW, 480 eV). A barrier joins r²SCAN's Fermi level to the bulk's HSE06 band edges through the electrostatic potential in that middle, with spin–orbit coupling in the valence edge. It and the interface energy are means of the cell's two interfaces. The interface energy is against the bulk semiconductor and the strained contact, whose strain energy is the learned potential's, at the chemical potentials given, which are in the middle of any range that is left free, and against the pure element for any added atoms. That with no reservoir has each cell at the potentials that favour it least, of those that the two crystals allow. A relaxation has settled once its forces are under 0.12 eV/Å and the next step promises under 0.03 eV, or once they are under 0.35 eV/Å and two steps have gained under 0.03 eV.", "check_against_measurements": {"summary": "This method failed its comparison with measurements on such contacts. Against published barriers of 12 compound contacts on Si and Ge, half of them sputtered nitrides and most with one reading, it was 0.30 eV off (root mean square). The difference between two contacts was 0.36 eV off, which is worse than the 0.26 eV of predicting none, and had the right sign in only 7 of 18 pairs that differ by 0.2 eV or more. Three of the nitrides, including the worst miss, had an amorphous layer at the interface, which the calculation lacks, but it fails without them too. SiGe and interface energies are unchecked. So these values are this method's, and aren't known to be a real contact's.", "properties": {}}, "known_limit": "In the comparison with measurements, six of the seven contacts on Ge whose electron barriers were calculated under 0.35 eV measure 0.49 to 0.60 eV. So a low calculated electron barrier on Ge, or a high one for holes, is probably not a real contact's.", "notes": ["every interface is clean and at 0 K; the search lets the outer 3 to 4 Å of each crystal mix, which for a reactive metal can take up most or all of the contact, as that may be only 11 Å thick", "the search is short and can miss the lowest arrangement, and the barriers have no image lowering or band bending", "the k-mesh is shifted to leave out the zone's centre, so states at a band's very edge aren't sampled; a negative barrier means that the Fermi level lies in the band, and its size is rough", "VASP supplied the band edges' small steps from the k-mesh to the true extrema, and the spin–orbit shift"], "caution": "Some of these results are doubtful; see the notes after them.", "electron_barrier_eV": 0.65, "hole_barrier_eV": 0.01, "hse06_band_gap_eV": 0.65, "interface_energy_J_per_m2": 0.3, "interface_energy_with_no_reservoir_J_per_m2": 0.85, "values_are": "means over the cells", "cells_without_a_result": 0, "barrier_standard_error_eV": 0.17, "barrier_standard_error_is": "from these cells' scatter", "chemical_potentials_against_the_elements_eV": {"Ge": 0.0, "Rh": -0.52, "Sn": -0.52}, "cells": [{"contact_face": "(111)", "contact_strains_percent": [-4.6, -4.6], "area_angstrom2": 41.8, "formula": "Ge42Rh23Sn17", "electron_barrier_eV": 0.81, "hole_barrier_eV": -0.16, "interface_energy_J_per_m2": 0.31, "k_mesh": [4, 4, 1], "largest_force_eV_per_angstrom": 0.099, "relaxation_settled": true, "thickest_mixed_layer_angstrom": 0.7, "contact_atoms": 40, "contact_atoms_over_3.6_angstrom_from_the_semiconductors": 21, "structure_from_the_learned_potential": {"lattice_angstrom": [[0.0, 6.951, 0.0], [-6.02, -3.476, 0.0], [1.921, 1.77, 38.331]], "species": ["Rh", "Sn", "Sn", "Sn", "Rh", "Rh", "Rh", "Sn", "Rh", "Ge", "Ge", "Ge", "Rh", "Rh", "Ge", "Ge", "Ge", "Ge", "Ge", "Ge", "Ge", "Ge", "Ge", "Ge", "Ge", "Ge", "Ge", "Ge", "Ge", "Ge", "Ge", "Ge", "Ge", "Ge", "Ge", "Ge", "Ge", "Ge", "Ge", "Ge", "Ge", "Ge", "Ge", "Ge", "Ge", "Ge", "Ge", "Ge", "Ge", "Ge", "Rh", "Rh", "Rh", "Ge", "Ge", "Ge", "Rh", "Rh", "Sn", "Sn", "Sn", "Sn", "Rh", "Rh", "Rh", "Sn", "Rh", "Sn", "Sn", "Sn", "Rh", "Rh", "Rh", "Sn", "Rh", "Sn", "Sn", "Sn", "Rh", "Rh", "Rh", "Sn"], "cartesian_positions_angstrom": [[-3.938, 4.002, -15.607], [-6.276, 4.659, -14.64], [-3.35, 1.649, -14.527], [-2.342, 5.789, -14.589], [-1.442, 3.295, -13.71], [-5.861, 2.26, -13.726], [-4.657, -0.334, -13.075], [-3.923, 4.097, -12.693], [-1.942, 7.371, -12.419], [-1.218, 5.092, -11.671], [-6.274, -1.482, -11.56], [-3.979, 1.036, -11.071], [-2.303, 3.028, -10.97], [-5.521, 3.086, -10.97], [0.029, 6.934, -8.643], [-4.019, 0.032, -8.696], [-2.015, 3.47, -8.636], [0.002, 4.626, -7.781], [-4.009, 4.658, -7.814], [-2.001, 1.144, -7.8], [-2.007, 1.158, -5.325], [-4.013, -2.317, -5.325], [0.0, 4.634, -5.325], [0.0, 2.317, -4.506], [-2.007, 5.793, -4.506], [-4.013, 2.317, -4.506], [0.0, 2.317, -2.048], [-2.007, -1.158, -2.048], [-4.013, 2.317, -2.048], [-4.013, 0.0, -1.229], [0.0, 6.951, -1.229], [-2.007, 3.476, -1.229], [-4.013, 0.0, 1.229], [0.0, 0.0, 1.229], [-2.007, 3.476, 1.229], [-2.007, 1.158, 2.048], [-4.013, 4.634, 2.048], [0.0, 4.634, 2.048], [-2.007, 1.158, 4.506], [-4.013, -2.317, 4.506], [0.0, 4.634, 4.506], [0.0, 2.317, 5.325], [-2.007, 5.793, 5.325], [-4.013, 2.317, 5.325], [-2.009, 5.793, 7.796], [-6.024, -1.158, 7.801], [-4.017, 2.317, 7.767], [-4.016, 0.024, 8.666], [-2.033, 3.464, 8.669], [-6.003, 3.463, 8.668], [-4.006, 0.537, 11.073], [-2.474, 3.216, 11.076], [-5.556, 3.204, 11.076], [-3.938, -1.845, 11.134], [-1.636, 0.861, 11.131], [-0.444, 4.466, 11.133], [-6.021, -1.157, 12.218], [-2.007, -1.154, 12.632], [-4.012, 2.317, 13.152], [-0.392, 0.501, 14.126], [-1.379, 3.571, 14.126], [-4.252, -0.587, 14.128], [-2.649, 1.305, 15.295], [-3.818, 4.008, 15.296], [-5.574, 1.646, 15.298], [-2.007, 5.796, 16.287], [-6.02, -1.156, 16.332], [-2.333, 2.936, 17.401], [-4.32, 0.553, 17.404], [-5.392, 3.467, 17.406], [-0.618, 4.786, 18.433], [-1.828, 0.554, 18.436], [-3.572, -1.855, 18.424], [-6.022, -1.158, 19.424], [-4.016, 2.318, 19.591], [-0.351, 6.411, 20.571], [-2.295, 4.044, 20.553], [-3.381, -0.029, 20.564], [-4.64, -2.163, 21.542], [-5.855, 0.534, 21.592], [-1.583, 1.629, 21.576], [-4.009, 2.334, 22.553]]}, "structure_relaxed_in_r2scan": {"lattice_angstrom": [[0.0, 6.951, 0.0], [-6.02, -3.476, 0.0], [1.945, 1.774, 38.323]], "species": ["Rh", "Sn", "Sn", "Sn", "Rh", "Rh", "Rh", "Sn", "Rh", "Ge", "Ge", "Ge", "Rh", "Rh", "Ge", "Ge", "Ge", "Ge", "Ge", "Ge", "Ge", "Ge", "Ge", "Ge", "Ge", "Ge", "Ge", "Ge", "Ge", "Ge", "Ge", "Ge", "Ge", "Ge", "Ge", "Ge", "Ge", "Ge", "Ge", "Ge", "Ge", "Ge", "Ge", "Ge", "Ge", "Ge", "Ge", "Ge", "Ge", "Ge", "Rh", "Rh", "Rh", "Ge", "Ge", "Ge", "Rh", "Rh", "Sn", "Sn", "Sn", "Sn", "Rh", "Rh", "Rh", "Sn", "Rh", "Sn", "Sn", "Sn", "Rh", "Rh", "Rh", "Sn", "Rh", "Sn", "Sn", "Sn", "Rh", "Rh", "Rh", "Sn"], "cartesian_positions_angstrom": [[-3.99, 3.977, -15.577], [-6.316, 4.652, -14.626], [-3.387, 1.634, -14.517], [-2.371, 5.777, -14.612], [-1.454, 3.298, -13.701], [-5.911, 2.243, -13.716], [-4.673, -0.34, -13.082], [-3.951, 4.077, -12.695], [-1.972, 7.346, -12.411], [-1.242, 5.046, -11.673], [-6.336, -1.452, -11.572], [-4.034, 1.009, -11.051], [-2.36, 3.017, -10.936], [-5.597, 3.095, -10.985], [0.06, 6.969, -8.637], [-4.027, 0.047, -8.672], [-2.01, 3.491, -8.605], [0.001, 4.654, -7.78], [-3.998, 4.687, -7.797], [-1.986, 1.156, -7.81], [-2.007, 1.158, -5.325], [-4.013, -2.317, -5.325], [0.0, 4.634, -5.325], [0.0, 2.317, -4.506], [-2.007, 5.793, -4.506], [-4.013, 2.317, -4.506], [0.0, 2.317, -2.048], [-2.007, -1.158, -2.048], [-4.013, 2.317, -2.048], [-4.013, 0.0, -1.229], [0.0, 6.951, -1.229], [-2.007, 3.476, -1.229], [-4.013, 0.0, 1.229], [0.0, 0.0, 1.229], [-2.007, 3.476, 1.229], [-2.007, 1.158, 2.048], [-4.013, 4.634, 2.048], [0.0, 4.634, 2.048], [-2.007, 1.158, 4.506], [-4.013, -2.317, 4.506], [0.0, 4.634, 4.506], [0.0, 2.317, 5.325], [-2.007, 5.793, 5.325], [-4.013, 2.317, 5.325], [-1.989, 5.783, 7.798], [-6.003, -1.161, 7.81], [-3.992, 2.313, 7.771], [-3.978, 0.01, 8.651], [-2.005, 3.465, 8.664], [-5.983, 3.454, 8.634], [-3.948, 0.58, 11.108], [-2.483, 3.227, 11.125], [-5.502, 3.182, 11.07], [-3.895, -1.796, 11.109], [-1.573, 0.84, 11.109], [-0.462, 4.472, 11.114], [-5.987, -1.153, 12.191], [-1.944, -1.112, 12.691], [-4.017, 2.33, 13.168], [-0.378, 0.545, 14.137], [-1.404, 3.556, 14.095], [-4.234, -0.572, 14.099], [-2.658, 1.29, 15.284], [-3.832, 4.026, 15.301], [-5.615, 1.636, 15.259], [-2.02, 5.799, 16.281], [-6.021, -1.175, 16.339], [-2.339, 2.927, 17.385], [-4.333, 0.547, 17.382], [-5.423, 3.451, 17.402], [-0.633, 4.775, 18.397], [-1.863, 0.554, 18.448], [-3.599, -1.873, 18.394], [-6.04, -1.163, 19.42], [-4.03, 2.299, 19.591], [-0.372, 6.391, 20.556], [-2.327, 4.028, 20.535], [-3.415, -0.044, 20.558], [-4.663, -2.162, 21.543], [-5.904, 0.512, 21.592], [-1.606, 1.599, 21.568], [-4.026, 2.32, 22.539]]}}, {"contact_face": "(111)", "contact_strains_percent": [-4.6, -4.6], "area_angstrom2": 41.8, "formula": "Ge42Rh22Sn17", "electron_barrier_eV": 0.48, "hole_barrier_eV": 0.17, "interface_energy_J_per_m2": 0.29, "rough_electron_barriers_at_the_semiconductors_upper_and_lower_faces_from_the_field_in_its_middle_eV": [0.76, 0.2], "depth_of_the_deepest_atom_whose_bonding_differs_from_the_bulks_angstrom": 4.1, "k_mesh": [4, 4, 1], "largest_force_eV_per_angstrom": 0.092, "relaxation_settled": true, "thickest_mixed_layer_angstrom": 1.0, "contact_atoms": 39, "contact_atoms_over_3.6_angstrom_from_the_semiconductors": 21, "structure_from_the_learned_potential": {"lattice_angstrom": [[0.0, 6.951, 0.0], [-6.02, -3.476, 0.0], [-3.068, -5.07, 37.783]], "species": ["Rh", "Sn", "Sn", "Sn", "Rh", "Rh", "Rh", "Sn", "Rh", "Ge", "Ge", "Ge", "Rh", "Rh", "Ge", "Ge", "Ge", "Ge", "Ge", "Ge", "Ge", "Ge", "Ge", "Ge", "Ge", "Ge", "Ge", "Ge", "Ge", "Ge", "Ge", "Ge", "Ge", "Ge", "Ge", "Ge", "Ge", "Ge", "Ge", "Ge", "Ge", "Ge", "Ge", "Ge", "Ge", "Ge", "Ge", "Ge", "Ge", "Ge", "Ge", "Ge", "Ge", "Rh", "Rh", "Rh", "Rh", "Sn", "Sn", "Sn", "Sn", "Rh", "Rh", "Rh", "Sn", "Rh", "Sn", "Sn", "Sn", "Rh", "Rh", "Rh", "Sn", "Rh", "Sn", "Sn", "Sn", "Rh", "Rh", "Rh", "Sn"], "cartesian_positions_angstrom": [[-3.743, -0.139, -15.0], [-4.382, 2.21, -14.094], [-1.383, -0.717, -14.061], [-5.476, -1.85, -14.027], [-0.212, 4.119, -13.083], [-3.182, 4.252, -13.038], [-1.87, 1.643, -12.89], [-3.673, -0.169, -12.164], [0.182, 6.908, -11.425], [-1.398, 5.109, -11.128], [-3.488, 2.621, -11.059], [-0.438, 2.264, -11.009], [-5.214, 0.792, -10.373], [-3.588, -2.0, -10.234], [-0.116, -0.008, -8.875], [-2.178, 3.489, -8.595], [-3.995, -0.095, -8.488], [-0.117, 4.656, -7.856], [-2.041, 1.145, -7.799], [-4.245, -2.418, -7.727], [-2.007, 1.158, -5.325], [-4.013, -2.317, -5.325], [0.0, 4.634, -5.325], [0.0, 2.317, -4.506], [-2.007, 5.793, -4.506], [-4.013, 2.317, -4.506], [0.0, 2.317, -2.048], [-2.007, -1.158, -2.048], [-4.013, 2.317, -2.048], [-4.013, 0.0, -1.229], [0.0, 6.951, -1.229], [-2.007, 3.476, -1.229], [-4.013, 0.0, 1.229], [0.0, 0.0, 1.229], [-2.007, 3.476, 1.229], [-2.007, 1.158, 2.048], [-4.013, 4.634, 2.048], [0.0, 4.634, 2.048], [-2.007, 1.158, 4.506], [-4.013, -2.317, 4.506], [0.0, 4.634, 4.506], [0.0, 2.317, 5.325], [-2.007, 5.793, 5.325], [-4.013, 2.317, 5.325], [-2.025, -1.119, 7.767], [-4.061, 2.312, 7.773], [-6.006, -1.171, 7.839], [-2.037, 3.493, 8.486], [-4.001, 0.033, 8.683], [-0.032, 6.914, 8.707], [-2.043, 3.59, 10.905], [-3.692, 0.449, 11.148], [-0.225, 6.379, 11.179], [-1.47, 1.398, 11.883], [-5.944, 0.572, 12.102], [-3.982, 2.801, 12.219], [-2.417, -1.375, 12.278], [-4.986, -1.764, 12.945], [-2.354, 3.633, 14.159], [-1.465, 0.429, 14.289], [-4.598, 1.207, 14.309], [-0.183, 2.721, 15.24], [-4.993, 3.594, 15.283], [-3.338, -1.036, 15.297], [-0.807, 5.221, 16.311], [-2.813, 1.768, 16.398], [-4.512, 0.034, 17.44], [-0.456, 1.142, 17.414], [-3.444, 4.1, 17.424], [-5.245, 2.448, 18.45], [-2.175, -0.709, 18.448], [-0.98, 3.526, 18.451], [-2.804, 1.758, 19.442], [-4.809, -1.719, 19.622], [-0.509, 0.028, 20.572], [-2.452, 4.604, 20.577], [-5.45, 0.633, 20.582], [-1.241, 2.452, 21.601], [-4.194, 2.778, 21.6], [-2.984, 0.047, 21.578], [-4.81, -1.722, 22.589]]}, "structure_relaxed_in_r2scan": {"lattice_angstrom": [[0.0, 6.951, 0.0], [-6.02, -3.476, 0.0], [-3.017, -5.031, 37.781]], "species": ["Rh", "Sn", "Sn", "Sn", "Rh", "Rh", "Rh", "Sn", "Rh", "Ge", "Ge", "Ge", "Rh", "Rh", "Ge", "Ge", "Ge", "Ge", "Ge", "Ge", "Ge", "Ge", "Ge", "Ge", "Ge", "Ge", "Ge", "Ge", "Ge", "Ge", "Ge", "Ge", "Ge", "Ge", "Ge", "Ge", "Ge", "Ge", "Ge", "Ge", "Ge", "Ge", "Ge", "Ge", "Ge", "Ge", "Ge", "Ge", "Ge", "Ge", "Ge", "Ge", "Ge", "Rh", "Rh", "Rh", "Rh", "Sn", "Sn", "Sn", "Sn", "Rh", "Rh", "Rh", "Sn", "Rh", "Sn", "Sn", "Sn", "Rh", "Rh", "Rh", "Sn", "Rh", "Sn", "Sn", "Sn", "Rh", "Rh", "Rh", "Sn"], "cartesian_positions_angstrom": [[-3.81, -0.162, -15.004], [-4.432, 2.175, -14.08], [-1.446, -0.765, -14.084], [-5.517, -1.892, -14.031], [-0.263, 4.058, -13.088], [-3.225, 4.218, -12.995], [-1.91, 1.593, -12.883], [-3.718, -0.214, -12.132], [0.142, 6.974, -11.313], [-1.407, 5.146, -11.154], [-3.561, 2.597, -11.075], [-0.539, 2.308, -10.989], [-5.245, 0.808, -10.375], [-3.549, -2.046, -10.16], [-0.148, 0.002, -8.829], [-2.086, 3.501, -8.636], [-4.025, -0.064, -8.474], [-0.084, 4.678, -7.819], [-2.052, 1.158, -7.792], [-4.242, -2.404, -7.74], [-2.007, 1.158, -5.325], [-4.013, -2.317, -5.325], [0.0, 4.634, -5.325], [0.0, 2.317, -4.506], [-2.007, 5.793, -4.506], [-4.013, 2.317, -4.506], [0.0, 2.317, -2.048], [-2.007, -1.158, -2.048], [-4.013, 2.317, -2.048], [-4.013, 0.0, -1.229], [0.0, 6.951, -1.229], [-2.007, 3.476, -1.229], [-4.013, 0.0, 1.229], [0.0, 0.0, 1.229], [-2.007, 3.476, 1.229], [-2.007, 1.158, 2.048], [-4.013, 4.634, 2.048], [0.0, 4.634, 2.048], [-2.007, 1.158, 4.506], [-4.013, -2.317, 4.506], [0.0, 4.634, 4.506], [0.0, 2.317, 5.325], [-2.007, 5.793, 5.325], [-4.013, 2.317, 5.325], [-2.018, -1.116, 7.772], [-4.052, 2.314, 7.774], [-6.004, -1.17, 7.837], [-2.02, 3.487, 8.466], [-3.989, 0.03, 8.662], [-0.011, 6.916, 8.698], [-2.039, 3.583, 10.883], [-3.677, 0.427, 11.113], [-0.23, 6.333, 11.166], [-1.45, 1.368, 11.798], [-5.918, 0.541, 12.058], [-3.973, 2.782, 12.221], [-2.416, -1.399, 12.271], [-4.981, -1.783, 12.922], [-2.386, 3.642, 14.169], [-1.475, 0.42, 14.235], [-4.635, 1.184, 14.29], [-0.22, 2.71, 15.219], [-4.994, 3.572, 15.259], [-3.366, -1.018, 15.276], [-0.818, 5.22, 16.299], [-2.84, 1.793, 16.41], [-4.521, 0.037, 17.428], [-0.47, 1.136, 17.375], [-3.449, 4.121, 17.417], [-5.245, 2.464, 18.45], [-2.182, -0.708, 18.449], [-0.972, 3.511, 18.461], [-2.807, 1.758, 19.436], [-4.819, -1.713, 19.663], [-0.518, 0.035, 20.556], [-2.46, 4.597, 20.56], [-5.454, 0.639, 20.577], [-1.248, 2.453, 21.608], [-4.207, 2.776, 21.598], [-2.982, 0.039, 21.586], [-4.815, -1.732, 22.603]]}}], "notes_on_the_results": {"notes": ["at electron barriers under 0.28 eV the Fermi level is inside r²SCAN's own conduction band, whose electrons may hold the barrier up", "at hole barriers under 0.02 eV the Fermi level is inside r²SCAN's own valence band, whose holes may hold the barrier up", "the search could add or remove atoms at the chemical potentials given, as if from a reservoir, and the interface energy includes what that gained; had the two crystals been their only source, with pure elements left over, the same cells would give 0.85 J/m², or less if those elements reacted in turn"]}, "run_times": ["structure search with the learned potential PET-MAD, 2 runs (81 to 82 atoms): 292 to 298 s each on 16 vCPUs (Intel Xeon).", "r²SCAN relaxation in our DFT code, 2 runs (81 to 82 atoms): 54 to 79 s each on 16 vCPUs (AMD EPYC, Intel Xeon).", "r²SCAN single point in our DFT code (82 atoms): 333 s on 16 vCPUs (AMD EPYC).", "r²SCAN single point in our DFT code (81 atoms): 117 s on 16 vCPUs (Intel Xeon)."]}